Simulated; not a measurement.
{"formula": "Li5GaS4", "space_group": "P2_1/m", "property": "Seebeck coefficient against doping and temperature", "of": {"carriers": "electrons"}, "method": {"name": "Boltzmann equation at a constant relaxation time, on HSE06's bands with spin–orbit coupling, as our own script fitted them to its levels and r²SCAN's", "program": "The DFT code and BoltzTraP2 26.3.1", "known_error": "In our only tests with gaps over 1 eV in r²SCAN, on three oxides and TiCoSb, whose gaps reach 2.2 eV, it fell short of all 14 measured coefficients, typically by a third."}, "notes": ["BoltzTraP2 interpolated the bands from 256 k-points that symmetry leaves distinct, and misses further points near the edges by about 2 meV.", "Each mass is that of one parabolic band with as many electrons and the same conductivity or Seebeck coefficient.", "The values without an axis are for grains of all orientations side by side. In so low a symmetry the axes are the conductivity's principal ones, which are found anew at each doping and temperature.", "While one sign of carrier conducts, the coefficient depends on how the relaxation time changes with energy, and not on its length. The second set of values has scattering in proportion to the density of states, which in doped crystals missed measurements by more, nearly always falling short, and sometimes had the wrong sign.", "Doping only moves the Fermi level in the static crystal's bands, which is crude at 10²¹ per cm³. Phonon drag and polarons are left out, and whether the crystal can be so doped or so heated isn't calculated.", "The remaining notes are on the crystal's structure and ground state.", "The gap in r²SCAN is typically 20 to 30% too narrow, by our tests."], "structure": {"cell": {"a": 6.246, "b": 7.815, "c": 6.871, "beta": 90.67}, "sites": [["Li", "2a", 0, 0, 0], ["Li", "2e", 0.0085, 0.25, 0.4606], ["Li", "2e", 0.3448, 0.25, 0.8335], ["Li", "4f", 0.3549, 0.5134, 0.3337], ["Ga", "2e", 0.6287, 0.25, 0.1718], ["S", "2e", 0.2613, 0.25, 0.1733], ["S", "2e", 0.7527, 0.25, 0.8632], ["S", "4f", 0.2432, 0.5137, 0.669]], "relaxed_in": "r²SCAN", "starting_structure": "a calculated one from the Open Quantum Materials Database"}, "values": {"net_doping_per_cm3": [1e+18, 1e+19, 1e+20, 1e+21], "seebeck_coefficient_microvolt_per_K": {"300 K": [-422, -230, -79, -38], "600 K": [-520, -325, -153, -67], "900 K": [-593, -396, -215, -92]}, "seebeck_coefficient_with_scattering_by_density_of_states_microvolt_per_K": {"300 K": [-370, -182, -42, -5], "600 K": [-456, -260, -83, -12], "900 K": [-510, -312, -126, -25]}, "seebeck_coefficient_by_axis_microvolt_per_K": {"best conducting": {"300 K": [-424, -232, -84, -50], "600 K": [-531, -336, -168, -82], "900 K": [-612, -416, -236, -106]}, "second": {"300 K": [-417, -225, -71, -8], "600 K": [-502, -305, -124, -15], "900 K": [-551, -354, -165, -37]}, "third": {"300 K": [-422, -230, -78, 11], "600 K": [-518, -322, -148, -10], "900 K": [-581, -384, -199, -43]}}, "conductivity_over_relaxation_time_1e18_per_ohm_m_s": {"300 K": [0.055, 0.55, 5.0, 31], "600 K": [0.051, 0.5, 4.6, 29], "900 K": [0.044, 0.43, 4.1, 28]}, "conductivity_over_relaxation_time_by_axis_1e18_per_ohm_m_s": {"best conducting": {"300 K": [0.091, 0.91, 8.7, 71], "600 K": [0.087, 0.87, 8.3, 68], "900 K": [0.081, 0.81, 7.8, 65]}, "second": {"300 K": [0.052, 0.52, 4.4, 12], "600 K": [0.044, 0.44, 3.7, 10], "900 K": [0.033, 0.33, 2.8, 9.5]}, "third": {"300 K": [0.022, 0.22, 2.0, 9.5], "600 K": [0.02, 0.2, 1.8, 8.7], "900 K": [0.017, 0.17, 1.5, 7.9]}}, "fermi_level_above_the_conduction_band_bottom_eV": {"300 K": [-0.06, 0.0, 0.12, 0.37], "600 K": [-0.18, -0.06, 0.1, 0.36], "900 K": [-0.33, -0.15, 0.05, 0.34]}, "conductivity_mass_in_electron_masses": {"300 K": [0.51, 0.51, 0.56, 0.92], "600 K": [0.56, 0.56, 0.61, 0.97], "900 K": [0.64, 0.65, 0.7, 1.0]}, "seebeck_mass_in_electron_masses": {"300 K": [0.57, 0.57, 0.59, 1.3], "600 K": [0.62, 0.62, 0.68, 1.1], "900 K": [0.72, 0.73, 0.78, 1.1]}, "highest_power_factor_over_relaxation_time_1e10_W_per_m_K2_s": {"300 K": 5.0, "600 K": 14, "900 K": 25}, "doping_at_that_power_factor_per_cm3": {"300 K": 7e+20, "600 K": 6e+20, "900 K": 6e+20}, "seebeck_coefficient_at_that_power_factor_microvolt_per_K": {"300 K": -45, "600 K": -82, "900 K": -117}, "with_a_coefficient_of_at_least_100_microvolt_per_K": {"highest_power_factor_over_relaxation_time_1e10_W_per_m_K2_s": {"300 K": 3.6, "600 K": 13}, "doping_at_that_power_factor_per_cm3": {"300 K": 4e+19, "600 K": 3e+20}, "seebeck_coefficient_at_that_power_factor_microvolt_per_K": {"300 K": -137, "600 K": -100}}, "gap_of_these_bands_eV": 3.94}, "ground_state": {"method": "r²SCAN", "program": "dft", "energy_above_hull_meV_per_atom": 15, "magnetic_order": "none"}, "notes_on_the_results": {"notes": ["The bands are r²SCAN's, corrected by a fit to HSE06's own levels at 39 k-points. Near the edges the fit misses a point that is left out of it by about 3 meV, on average.", "The bands have a gap of 3.94 eV, against a gap of 3.37 eV in r²SCAN with spin–orbit coupling.", "Within 0.3 eV of their bottom, the conduction bands have minima at the zone-boundary point k = (0, 0, 0.5) (one valley) and at Γ (one valley, 0.23 eV higher). Here k is in the reciprocal axes of the conventional cell. Valleys with a barrier of under 15 meV between them count as one.", "The highest power factor is sought among the dopings of 10¹⁷ to 10²¹ per cm³ that give the coefficient the carriers' own sign, and leave the Fermi level within 0.5 eV of the gap. At 300 and 600 K its coefficient is under 100 μV/K in size, so the carriers' own conduction of heat would leave a poor thermoelectric."]}, "run_times": {"this_property": ["r²SCAN+SOC single point with band energies, 5 runs (20 atoms, 36 k-points): from 10 s (bands at 9 k-points) to 52 s (bands at 119 k-points) on 16 vCPUs (AMD EPYC), summing to 2.5 min.", "Gaussian-process model of a hybrid's correction to the bands, 3 runs: 2 s each on 4 vCPUs (AMD EPYC), summing to 6 s.", "HSE06+SOC single point with band energies, 2 runs (20 atoms, 16 k-points, light settings): 97 s (bands at 12 k-points) and 2.1 min (bands at 18 k-points) on 16 vCPUs (AMD EPYC).", "BoltzTraP2, band interpolation and Boltzmann transport (20 atoms, 14 bands, 256 irreducible k-points): 5 s on 4 vCPUs (AMD EPYC).", "BoltzTraP2, band interpolation and search for valleys (20 atoms, 14 bands, 256 irreducible k-points): 2 s on 4 vCPUs (AMD EPYC).", "Together these used 1.7 vCPU-hours."]}}